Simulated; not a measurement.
{"formula": "CsKRuF6", "space_group": "Cm", "property": "magnetic ground state among collinear orders", "method": {"name": "r²SCAN", "program": "dft", "known_error": "On insulators without a U in our tests, it told rightly whether a magnet has a net moment or is an antiferromagnet in 124 of 135, missed measured ordered moments by 0.4 μB on average, and gave an order to 9 of 22 that really have none. Its competing phases and elements may have used any of our builds. Put on one zero, their energies agreed within 0.13 meV per atom in nine of ten, but about one magnetic run in fifty ended in another state."}, "notes": ["The moments are spins alone, and a site's is that within a sphere whose radius is about 0.4 of its atom's shortest bond. That holds only a third to three quarters of a 4d or 5d ion's spin.", "A label such as F4 counts that element's sites, in the structure's order."], "caution": "Some of these results are doubtful; see the notes after them.", "values": {"magnetic_order": "antiferromagnetic", "kind_of_order_is_decided_in_this_method": false, "net_moment_μB_per_formula_unit": 0.0, "site_moments_μB": {"Ru": [1.16, -1.16], "F4": [0.03, -0.03], "F1": [0.11, -0.11], "F3": [0.03, -0.03], "F2": [0.1, -0.1]}, "list_of_orders_from_another_structure_or_filling": [{"order": "spins opposed in half of the Ru–Ru pairs at 4.90 Å and 2/3 at 6.02 Å", "energy_meV_per_magnetic_atom": -130}, {"order": "the ground state's order (spins opposed in all of the Ru–Ru pairs at 4.90 Å and 2/3 at 6.02 Å)", "energy_meV_per_magnetic_atom": -121}, {"order": "spins opposed in none of the Ru–Ru pairs at 4.90 Å and 2/3 at 6.02 Å", "energy_meV_per_magnetic_atom": -120}, {"order": "parallel spins", "energy_meV_per_magnetic_atom": 0}]}, "structure": {"cell": {"a": 10.273, "b": 6.13, "c": 4.913, "beta": 90.01}, "sites": [["Cs", "2a", 0, 0, 0], ["K", "2a", 0.3274, 0, 0.4472], ["Ru", "2a", 0.6617, 0, 0.6946], ["F", "2a", 0.5145, 0, 0.9261], ["F", "2a", 0.807, 0, 0.46], ["F", "4b", 0.0783, 0.2706, 0.4833], ["F", "4b", 0.2459, 0.2651, 0.8988]], "relaxed_in": "r²SCAN", "starting_structure": "a calculated one from the Alexandria database"}, "ground_state": {"method": "r²SCAN", "program": "dft", "energy_above_hull_meV_per_atom": 20}, "notes_on_the_results": {"notes": ["By their coarse meshes of k-points, the list's energies can be several meV off.", "The crystal's relaxation began in space group P3m1 with 9 atoms in the primitive cell, and didn't keep that symmetry.", "The magnetic order is undecided, since the lowest states are too close to rank with confidence. One of them has a net moment of 2.0 μB per formula unit, and the values are for another. Spins are opposed in all of the Ru–Ru pairs at 4.91 Å and in all at 5.98 Å.", "This is the lowest state found from eight collinear starts. The list's distances and energies, per Ru, are from rougher runs with fewer k-points, on the structure to which parallel spins first relaxed. With the two compared states relaxed and with the full k-points, this state lies 0.6 meV per Ru below parallel spins. The order that is lowest in the list ends 2.9 meV per Ru above this one. The list leaves out further states, from +2.0 up. In the list, the state at 0 is a metal.", "Parallel spins gain 155 meV per Ru on leaving the crystal's symmetry, under which the electrons share a degenerate level's orbitals equally. That comes from filling some of those orbitals rather than others, together with the distortion, and mostly from the filling if the atoms hardly move. The comparison of the orders allows for it.", "The list is from before parallel spins gained 155 meV per Ru, so its differences hold much of that gain, and aren't couplings of the spins.", "Without a U, the gap in r²SCAN of a compound with moments on an open d shell can be several times too narrow.", "The ground state leaves out spin–orbit coupling, which is strong on Ru, and can change or remove the moments, and with them the order and any gap."]}}